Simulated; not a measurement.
{"formula": "Li6Nd(BO3)3", "space_group": "P2_1/c", "property": "refractive index and optical absorption", "method": {"name": "r²SCAN by independent particles, moved to HSE06's gap, without excitons, local fields, phonons or spin–orbit coupling", "program": "our DFT code", "known_error": "We have no test with 4f electrons held in the core, and in our tests on 54 other crystals with direct gaps over 1.2 eV, it missed the refractive index measured below the gap by 3% on average."}, "notes": ["The 4f electrons of Nd are held in the core, so every transition from or to them is missing, and the real crystal can absorb light below these onsets.", "The onsets share the error of HSE06's gap. In our tests on 19 crystals other than halides to which it gave over 6 eV, HSE06 missed the measured gap, mostly an edge of absorption, by 0.65 eV on average, and was usually too narrow.", "The remaining notes are on the crystal's structure and ground state.", "Nd is calculated as trivalent, with its 4f electrons held in the core, so their moment and levels are left out. Its PAW file is pslibrary's, regenerated with an added f projector that was set by agreement with VASP.", "The gap in r²SCAN is usually too narrow, but the 4f levels that are left out, above all Pr's and Tb's, can really lie inside a wide gap, and make the real one narrower still."], "values": {"refractive_index_at_long_wavelengths": 1.62, "electronic_permittivity": 2.63, "refractive_index_at_589_nm": 1.64, "refractive_index_at_589_nm_by_polarisation": {"at 22° from c": 1.6, "along b": 1.66, "at 38° from a": 1.66}, "birefringence_at_long_wavelengths": 0.058, "birefringence_at_589_nm": 0.06, "abbe_number": 63, "onset_of_direct_absorption_at_1_per_μm_eV": 7.01, "onset_above_band_gap_eV": 0.67, "onset_of_direct_absorption_at_10_per_μm_eV": 7.73, "direct_absorption_at_589_nm_per_μm": 0, "efficiency_of_an_ideal_solar_cell_0.5_μm_thick_by_direct_absorption_percent": 0.0}, "structure": {"cell": {"a": 7.275, "b": 16.527, "c": 6.746, "beta": 105.52}, "sites": [["Li", "4e", 0.0469, 0.0295, 0.1704], ["Li", "4e", 0.0564, 0.7029, 0.0523], ["Li", "4e", 0.1925, 0.5341, 0.0551], ["Li", "4e", 0.2119, 0.2052, 0.8681], ["Li", "4e", 0.3598, 0.0504, 0.9221], ["Li", "4e", 0.4282, 0.0028, 0.3249], ["Nd", "4e", 0.4193, 0.6893, 0.8483], ["B", "4e", 0.0559, 0.6129, 0.6869], ["B", "4e", 0.2097, 0.1183, 0.4963], ["B", "4e", 0.4172, 0.6335, 0.3385], ["O", "4e", 0.0343, 0.086, 0.4112], ["O", "4e", 0.0692, 0.6953, 0.7213], ["O", "4e", 0.1068, 0.0753, 0.9247], ["O", "4e", 0.2183, 0.5668, 0.7704], ["O", "4e", 0.2324, 0.1997, 0.5497], ["O", "4e", 0.3416, 0.6821, 0.1692], ["O", "4e", 0.3738, 0.0713, 0.5366], ["O", "4e", 0.4174, 0.5518, 0.3242], ["O", "4e", 0.4987, 0.172, 0.9759]], "relaxed_in": "r²SCAN", "starting_structure": "a calculated one from the Materials Project"}, "ground_state": {"method": "r²SCAN", "program": "our DFT code", "energy_above_hull_meV_per_atom": 6, "magnetic_order_without_4f_moments": "none"}, "notes_on_the_results": {"notes": ["Every transition is moved up by 1.17 eV, which makes the least direct gap 6.34 eV, as in HSE06. That is also its band gap.", "The transition across r²SCAN's least direct gap, at Γ, is forbidden or nearly so: its Kane energy 2|p|²/m is under 0.01 eV. The first transition at that point whose mean Kane energy is 1 eV or more lies 0.83 eV higher.", "Direct absorption that is under 1 per μm, but can still matter in a thick piece, begins at the least direct gap of 6.34 eV.", "Some polarisation reaches 1 per μm at 6.94 eV, and at 7.30 eV all of them do, a spread of 0.36 eV. The first polarisation lies along b and the last at 15° from c, 90° apart.", "Up to 13 eV, the mean ε₂, smoothed by 0.1 eV, has a peak of 4.0 at 10.2 eV."]}, "run_times": {"this_property": ["Our DFT code, HSE06 single point with band energies (76 atoms, 10 k-points, bands at 6 k-points): 8.1 min on 32 vCPUs (AMD EPYC).", "Our DFT code, r²SCAN single point with independent-particle optics (76 atoms, 20 k-points, 391 bands, k·p interpolation between the k-points): 2.2 min on 16 vCPUs (AMD EPYC).", "Our DFT code, r²SCAN single point with independent-particle optics (76 atoms, 20 k-points, 1 k-point for the optics, 145 empty bands): 46 s on 16 vCPUs (AMD EPYC).", "Together these used 5.1 vCPU-hours."]}}